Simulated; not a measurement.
{"formula": "Sr2InN2", "space_group": "Cmce", "property": "band gap", "method": {"name": "HSE06, without phonons or spin–orbit coupling", "program": "dft", "known_error": "In our tests HSE06 left no gap in two magnets that are measured to have one of about 1 eV or more."}, "notes": ["The calculation keeps the crystal's symmetry, so it could miss a gap that needs orbitals or charges to order, or atoms to pair."], "caution": "The crystal's structure or ground state is in some doubt; see the notes after the results.", "structure": {"cell": {"a": 5.355, "b": 11.945, "c": 12.751}, "sites": [["Sr", "8f", 0, 0.0377, 0.142], ["Sr", "8f", 0, 0.1405, 0.5502], ["In", "8f", 0, 0.2368, 0.3212], ["N", "8f", 0, 0.0631, 0.3601], ["N", "8f", 0, 0.1546, 0.9499]], "relaxed_in": "r²SCAN", "starting_structure": "a calculated one from the Materials Project"}, "values": {"band_gap_eV": 0.0, "sizes_of_the_largest_moments_within_atomic_spheres_μB": {"N": 0.15}}, "ground_state": {"method": "r²SCAN", "program": "dft", "energy_above_hull_meV_per_atom": 88, "band_gap_eV": 0.0, "magnetic_order": "ferromagnetic", "kind_of_order_is_decided_in_this_method": false}, "notes_on_the_results": {"notes": ["Neither spin has a gap at the Fermi level in HSE06.", "The remaining notes are on the crystal's structure and ground state.", "The magnetic order is undecided, since the lowest states are too close to rank with confidence. DFT often gives a metal weak moments that the real one lacks, so this one's may not be real."]}, "run_times": {"this_property": ["HSE06 single point with band energies (20 atoms, 75 k-points, bands at 9 k-points, spin-polarised): 2.9 min on 32 vCPUs (Intel Xeon)."]}}